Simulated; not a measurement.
{"material": "amorphous W₅₀B₄₀Ir₁₀", "nominal_atomic_percent": {"B": 40.0, "Ir": 10.0, "W": 50.0}, "how_its_cells_were_made": "The learned potential PET-MAD-S 1.6 cooled 6 melts of about 100 atoms (starting temperature 4400 to 4500 K) at 120 K/ps, with its pressure corrected to DFT's, to 45% of their starting temperature, and then to 300 K in a few ps. VASP, in r²SCAN at one k-point, without spin, then relaxed each glass's atoms and volume at 0 K. So fast a quench leaves more disorder than a real glass has, and the composition may really crystallise or unmix.", "cell": "Number 3 of 5. One cell's values scatter about the glass's.", "atoms_in_the_cell": {"B": 40, "Ir": 10, "W": 50}, "structure": {"method": "A learned potential's quench, relaxed in r²SCAN by VASP.", "cubic_cell_side_angstrom": 10.633, "positions_angstrom": {"B": [[2.38, 8.24, 8.48], [7.1, 3.22, 8.14], [7.77, 5.9, 6.02], [2.32, 3.36, 4.01], [8.08, 8.2, 1.32], [5.51, 8.83, 9.04], [3.98, 8.49, 1.77], [4.01, 1.12, 2.49], [6.22, 4.02, 2.03], [2.59, 10.36, 5.14], [6.14, 4.91, 9.08], [2.03, 9.96, 8.65], [8.95, 9.88, 4.35], [0.72, 6.02, 3.52], [9.59, 9.27, 7.12], [1.38, 9.85, 10.31], [4.73, 5.04, 4.73], [0.86, 1.38, 2.91], [4.14, 6.34, 6.85], [6.88, 1.06, 0.77], [1.59, 3.5, 10.13], [2.4, 0.72, 3.55], [7.94, 1.69, 7.56], [7.12, 5.77, 10.19], [2.32, 5.13, 3.25], [7.59, 6.63, 4.24], [5.1, 10.57, 6.27], [10.41, 4.22, 7.32], [3.64, 4.85, 7.7], [3.57, 7.06, 0.72], [9.75, 5.57, 6.4], [7.43, 2.36, 4.53], [8.84, 5.0, 0.01], [10.37, 0.49, 1.92], [0.76, 1.24, 7.5], [2.23, 8.64, 4.93], [5.88, 9.11, 5.8], [8.33, 0.81, 8.99], [3.28, 3.4, 10.36], [8.47, 8.64, 8.29]], "Ir": [[6.69, 4.64, 4.12], [5.4, 10.11, 1.72], [6.62, 8.14, 3.08], [10.0, 7.28, 7.66], [0.48, 7.41, 5.21], [8.98, 1.21, 0.36], [9.33, 5.42, 4.24], [4.87, 0.35, 8.73], [6.3, 1.87, 2.7], [4.23, 1.15, 4.62]], "W": [[0.28, 5.18, 9.4], [2.29, 2.47, 1.58], [4.2, 9.03, 3.96], [7.56, 9.61, 10.15], [8.46, 3.5, 2.47], [5.69, 7.03, 5.4], [3.62, 9.22, 10.21], [7.19, 3.37, 10.59], [9.41, 1.47, 3.76], [2.25, 10.38, 1.6], [2.04, 1.33, 9.68], [10.21, 10.18, 9.02], [4.68, 1.67, 0.33], [10.23, 6.09, 1.5], [4.78, 3.13, 8.71], [2.99, 6.53, 4.94], [8.9, 7.26, 10.06], [8.41, 5.03, 8.36], [8.45, 3.51, 6.14], [4.51, 6.32, 2.77], [8.07, 8.36, 5.77], [3.61, 3.53, 5.83], [0.39, 3.69, 3.01], [9.42, 0.56, 6.18], [1.25, 1.72, 5.24], [1.88, 7.67, 2.57], [4.93, 4.89, 0.42], [3.09, 0.95, 7.12], [4.22, 3.56, 2.98], [1.15, 9.57, 6.73], [4.09, 8.64, 7.13], [6.83, 0.05, 4.57], [10.35, 3.34, 0.55], [1.91, 6.35, 7.47], [7.55, 5.92, 1.8], [1.4, 7.42, 10.27], [1.84, 3.42, 7.81], [8.15, 10.22, 2.27], [10.31, 9.11, 1.0], [5.89, 7.66, 0.43], [0.58, 9.87, 3.82], [6.07, 2.07, 6.43], [9.83, 2.4, 8.57], [2.28, 5.15, 0.97], [9.39, 7.94, 3.28], [5.86, 4.81, 6.86], [1.04, 4.61, 5.41], [7.05, 10.26, 7.51], [4.1, 6.63, 9.1], [6.73, 7.2, 8.18]]}}, "density": {"method": "The volume that VASP's r²SCAN gave after the learned potential's quench.", "known_error": "Against 31 measured amorphous metals it was 3% high on average, and its root-mean-square error in a change was 9%.", "g_per_cm3": 15.9}, "resistivity": {"method": "Calculated by the Kubo–Greenwood formula, in r²SCAN without spin, by our plane-wave PAW DFT code, at 500 eV on a shifted 3×3×3 mesh. The formula's delta function is broadened to a half-width of 0.1 eV at 1/e of its height. The conductivity is averaged over the axes. The structure is VASP's relaxed one, with no thermal motion, so the temperature enters only by the Fermi function. Spin–orbit coupling, localisation beyond the cell, and a real sample's impurities, voids and surfaces are left out.", "known_error": "It narrowly missed our bar on 93 measured amorphous metals with under 40% of Mn, Fe and Co. It was about 10% low on average, and the root-mean-square error of the logarithm was 26% (32% among films), against 53% for one constant. By a split made afterwards, the 71 that are based on transition metals give 21% against 28%, with 83% of clearly different pairs in the right order, where our bar is 85%. All ten that measure over 300 µΩ cm came out at 0.4 to 0.7 of that. Only one of the 93 held nitrogen, and none was a boride or phosphide of an early transition metal.", "cautions": ["Some of these results are doubtful; see the notes after them."], "at_300_k_microohm_cm": 180.0, "at_other_broadenings_microohm_cm": {"0.05 eV": 175.0, "0.2 eV": 168.0, "0.4 eV": 160.0}, "notes_on_the_results": {"cautions": ["In this cell, the program found no broadening at which the conductivity is level at 300 K.", "Among the checked alloys that were calculated at 100 to 200 µΩ cm, one constant did as well as this method (22%), so a small difference from another such alloy may not be real."]}}, "density_of_states": {"method": "Our sums over the same levels, in r²SCAN without spin, by our plane-wave PAW DFT code, each broadened by exp(−x²/s²) with s = 0.15 eV, and counting both spins.", "known_error": "It wasn't checked against measurements. A measured Sommerfeld coefficient is larger than the bare one, by the electrons' coupling to vibrations and spins.", "at_the_fermi_level_per_ev_and_atom": 0.4}, "run_times": ["r²SCAN ground state and Kubo–Greenwood sums in our DFT code (100 atoms): 125 s on 16 vCPUs (AMD EPYC)."]}